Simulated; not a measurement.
{"formula": "NbCoAl", "space_group": "P-62m", "property": "orbital make-up of the electronic states", "method": {"name": "r²SCAN, with Löwdin's projections of the states", "program": "our DFT code", "known_error": "In our tests on 61 crystals, our DFT code and VASP agreed within 0.05 eV on a centre and 1 point on a share nine times in ten, but another choice of orbitals often changes a share by 10 to 60% of itself, and typically moves a centre by 0.1 eV, or by 0.3 for an early metal's d and 0.7 for a metal's p."}, "notes": ["Our DFT code projects the states on free atoms' orbitals, made orthogonal by Löwdin's method, and our own script averages over energy, so counts and shares are approximate.", "A shell's centre is the mean energy of the middle 80% of its filled states, over all its element's atoms, and its marks are the means around their 10% and 90% points. Its count includes its share of the bonds, so a formally empty shell has one too.", "Energies are from the Fermi level, and states are counted down to −12 eV, or −17 for Nb 4d and Al 3p. A shell may have gaps between its marks, so its centre is a mean and needn't be a level. Weight in a distant band can pull a mark far out, and the centre too.", "Densities of states are of both spins, and are converged to about 5%, except beside narrow peaks and in dips. Those at the Fermi level are averaged over about 0.1 eV, so beside a steep edge they take in its tail.", "The rest of the states lies in shells that aren't named, such as most elements' outer s, or in no orbital, as between the atoms. Most metals' empty p shells aren't projected on, so their neighbours' counts and shares take in part of that weight.", "The remaining notes are on the crystal's structure and ground state.", "r²SCAN puts the magnetic metals Cr, Fe and Co too low in energy beside many of their compounds, so one that has been made can seem unstable, most of all where that element is among its competing phases.", "r²SCAN can give a metal moments that are too large, or that the real one lacks, and can choose the wrong order."], "values": {"filled_shells": {"Nb 4d": {"electrons_per_atom": 4.4, "centre_eV": -2.67, "lower_mark_eV": -5.2, "upper_mark_eV": -0.7}, "Co 3d": {"electrons_per_atom": 7.8, "centre_eV": -2.32, "lower_mark_eV": -3.9, "upper_mark_eV": -1.0}, "Al 3p": {"electrons_per_atom": 2.3, "centre_eV": -3.41, "lower_mark_eV": -6.6, "upper_mark_eV": -0.9}}, "states_at_the_fermi_level_per_eV_per_atom": 0.15, "mean_states_per_eV_per_atom_in_ranges_from_the_fermi_level": {"−1.5 to 0 eV": 0.79, "−0.3 to 0 eV": 0.25, "0 to 0.3 eV": 0.37, "0 to 1.5 eV": 0.88}, "shares_at_the_fermi_level_percent": {"Nb 4d": 46, "Co 3d": 34, "Al 3p": 13, "the rest": 8}, "states_at_the_fermi_level_per_eV_per_atom_of_its_element": {"Nb 4d": 0.21, "Co 3d": 0.15, "Al 3p": 0.058}}, "structure": {"cell": {"a": 6.948, "c": 3.078}, "sites": [["Nb", "3f", 0.3924, 0, 0], ["Co", "1a", 0, 0, 0], ["Co", "2d", "1/3", "2/3", 0.5], ["Al", "3g", 0.733, 0, 0.5]], "relaxed_in": "r²SCAN", "starting_structure": "a calculated one from the Alexandria database"}, "ground_state": {"method": "r²SCAN", "program": "our DFT code", "energy_above_hull_meV_per_atom": 106, "magnetic_order": "ferromagnetic"}, "notes_on_the_results": {"notes": ["Within 1.5 eV of the Fermi level the density of states, per eV and atom and averaged over about 0.1 eV, is highest (1.44) at −1.40 eV. Within 1.5 eV of the Fermi level it is lowest (0.13) at −0.05 eV."]}, "run_times": {"this_property": ["Our DFT code, r²SCAN single point with density of states (9 atoms, 432 k-points, 2,541-point k-mesh for the density of states, spin-polarised): 74 s on 16 vCPUs (Intel Xeon)."]}}